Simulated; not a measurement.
{"material": "amorphous SiO₂/largely crystalline HfO₂ with an oxide layer of 50% Gd and 50% La, at 10.9×10¹⁴ cations/cm²", "family": "thinner and thicker dipole layers between amorphous silica and largely crystalline hafnia", "design": {"dopant": "Gd", "codopant": "La", "share": 50, "cations": 12}, "added_cations_1e14_per_cm2": {"Gd": 5.44, "La": 5.44}, "method": "Learned potentials made this structure. NEP89 quenched the two films, and PET-MAD relaxed them, and then, with every mass set to 25 u, melted the middle of the stack at 5000 K, held it at 3200 K for 4.5 ps, cooled it to 1400 K in 9 ps and then to 100 K, and relaxed it. r²SCAN in VASP at 420 eV (PAW, Γ point, dipole correction) then relaxed it for up to 12 steps, towards 0.12 eV/Å. Atoms tagged 0 stayed where the potentials put them, and those tagged 2 moved as one body. A threshold shift is the vacuum step of a blank, which is the same stack with a layer of HfO₂, less this stack's. The learned potential is poor for open 4f shells, so it melted Y in place of Gd, and only the DFT relaxation tells the two apart. There Gd is trivalent, with its 4f electrons held in the core, so their levels are left out of the gap. Our DFT code has no PAW file of Eu, Gd or Yb with 4f in the core, so VASP calculated these cells. The undoped ones are our DFT code's. The blank's layer has as many cations as this one. What HSE06 adds to the blank is taken from a blank with eight. No cell was tested for whether bonds still join the silica to the hafnia.", "check_against_measurements": "At this dose the method failed its check. With La, Al and Y, mean shifts from the blank were 0.37 V off, where predicting no shift gives 0.29, though the three came out in the measured order. From the stack with no layer, which wasn't the check's zero, they were 0.20 V off. The measured values were interpolated or scaled from other doses, and the other elements and quantities are unchecked at this one. Measured with Gd alone, in other stacks: about −0.35 V from a cap of unknown dose, though +0.11 V without the gate's silicon overlayer (Caraveo-Frescas et al., Applied Physics Letters, 2012). Measured with La alone, in other stacks: −55 mV for each 10¹⁴/cm² (Suarez-Segovia et al., IEEE Electron Device Letters), and −0.35 V from a cap of unknown dose (Sato et al., VLSI Symposium 2008).", "limits": "There is no silicon channel, gate metal or fixed charge, and the layer was put at the interface by hand. The potentials have no explicit long-range electrostatics. PET-MAD's energies favour large dipoles more than r²SCAN's do, so it probably exaggerates differences between layers. The slab's free faces can set its gap. The melt's height is fixed by an assumed volume for each oxide, which the added thickness mostly repeats.", "note": "This is one small glass. Its step scatters from glass to glass by 0.6 to 1.2 V, depending on the layer, so only the mean of many is a prediction. A state's shares are of its weight inside VASP's PAW spheres, and another division would give other shares.", "zero_of_the_shifts": "The blank only adds HfO₂ to HfO₂, which should shift nothing, yet its vacuum step lies 0.41 ± 0.05 V from that of the stack with no layer, for an unknown cause. So the zero of these shifts is unsure by about that much, and those from the blank were mostly more negative than the measured ones.", "threshold_shift_of_all_cells_V": {"mean": -0.717, "standard_error": 0.077, "cells": 127, "mean_from_the_stack_with_no_layer": -0.307}, "r2SCAN": {"vacuum_step_hafnia_less_silica_eV": -1.219, "slab_gap_eV": 3.956, "highest_filled_state_shares": {"Si": 0.0, "O": 0.91, "Hf": 0.06, "Gd": 0.02, "La": 0.01}, "lowest_empty_state_shares": {"Si": 0.0, "O": 0.17, "Hf": 0.82, "Gd": 0.01, "La": 0.0}, "threshold_shift_V": -0.604, "largest_force_left_eV_per_angstrom": 0.309, "dopants": {"Gd": {"effective_coordination_number": 5.55, "oxygen_bond_angstrom": 2.317, "share_of_its_oxygens_on_Si": 0.15, "share_of_its_oxygens_on_Hf": 0.93}, "La": {"effective_coordination_number": 4.78, "oxygen_bond_angstrom": 2.4, "share_of_its_oxygens_on_Si": 0.65, "share_of_its_oxygens_on_Hf": 0.43}}, "Si_O_Si_bridges": 40, "oxygens_on_one_Si": 16, "O_O_bonds": 0}, "structure_from_the_learned_potentials": {"cell_angstrom": [10.5, 10.5, 31.0], "elements": "Si Si Si O O O O O Si O O O O O O O O O Si O Si O O O Si O O O O O Si O Si O O Si Si O Si Si Si O O O Si O O O Si O O Si O Si Si O O O O O O O O Si O O O Si Si O Si Si Hf O O Hf Hf O Hf O O O O O O Hf O Hf O Hf Hf O O Hf Hf O O O O Hf O O Hf O O O O Hf Hf Hf O Hf O O O O O Hf O O O O O Hf O Hf Hf O Hf O O O Hf O Hf O O O O O Hf O O O O Gd La La O O La O Gd O O La O O O O Gd O Gd La O O Gd O O Gd La O O O", "tags": "101000110010010110110100101010110101100011110110011011010001100101011000122122212221121222221212122211121121112211112121112121221111222221211121111111111111111111111111111111", "positions_angstrom": [[5.145, 9.465, 10.877], [5.356, 6.507, 6.056], [5.516, 1.619, 9.383], [4.18, 5.397, 5.895], [1.628, 4.806, 5.823], [1.114, 8.47, 7.99], [4.794, 2.549, 10.489], [6.003, 0.279, 14.275], [8.049, 5.33, 6.268], [6.78, 2.412, 8.72], [3.198, 6.25, 14.436], [6.089, 2.103, 6.204], [2.906, 4.525, 8.119], [3.552, 3.433, 12.471], [0.042, 10.028, 6.191], [7.683, 3.265, 11.426], [5.942, 1.038, 16.801], [6.75, 5.894, 5.462], [2.76, 5.626, 9.339], [5.295, 8.379, 14.717], [1.043, 8.726, 6.398], [5.858, 0.24, 10.157], [2.514, 9.02, 5.838], [9.442, 9.755, 8.524], [0.84, 1.914, 9.635], [4.476, 9.098, 7.742], [5.432, 8.136, 9.98], [7.927, 3.803, 6.776], [1.741, 9.76, 12.862], [8.487, 1.21, 6.973], [9.088, 3.729, 10.835], [2.111, 2.91, 10.023], [0.017, 8.71, 9.148], [1.181, 4.171, 13.873], [3.513, 2.834, 6.182], [3.439, 3.401, 10.858], [2.311, 6.929, 15.669], [0.571, 7.324, 5.737], [4.574, 1.642, 6.555], [4.758, 7.742, 8.576], [6.394, 1.476, 15.328], [9.96, 2.557, 10.148], [3.521, 9.686, 10.953], [7.911, 8.88, 14.138], [0.358, 5.767, 6.176], [9.97, 4.234, 12.136], [1.31, 0.674, 10.539], [5.62, 6.753, 7.638], [9.351, 6.058, 8.702], [1.447, 5.831, 10.217], [8.926, 4.954, 9.795], [4.083, 9.208, 6.161], [3.827, 4.94, 10.423], [10.347, 3.342, 13.509], [9.804, 0.37, 7.395], [9.587, 7.433, 9.486], [4.896, 7.964, 5.437], [0.142, 5.61, 7.797], [4.504, 1.344, 8.16], [5.845, 9.19, 12.297], [5.635, 2.746, 14.663], [0.369, 1.413, 8.1], [4.37, 0.25, 5.737], [8.855, 2.966, 16.007], [9.456, 5.36, 5.441], [0.888, 8.787, 10.554], [3.315, 7.041, 8.742], [1.913, 9.871, 11.269], [6.384, 9.233, 13.849], [8.207, 6.273, 7.588], [3.06, 4.377, 6.496], [7.349, 2.369, 7.184], [1.034, 7.472, 20.882], [9.729, 5.212, 25.507], [6.232, 8.019, 25.562], [8.46, 9.554, 21.531], [0.982, 9.17, 25.132], [9.731, 10.462, 25.508], [7.98, 3.919, 25.136], [5.994, 2.301, 19.27], [0.981, 7.7, 23.741], [0.979, 5.176, 23.549], [2.73, 5.212, 25.503], [4.292, 0.038, 20.004], [4.503, 4.783, 16.588], [2.731, 1.336, 24.033], [6.615, 6.666, 16.9], [7.983, 9.169, 25.136], [6.228, 2.769, 25.563], [6.23, 1.333, 24.038], [0.98, 3.92, 25.131], [7.978, 2.448, 23.75], [3.316, 4.045, 21.313], [2.732, 6.586, 24.033], [7.982, 5.758, 21.142], [4.489, 10.425, 23.55], [9.275, 7.47, 17.24], [2.732, 8.022, 25.558], [4.486, 5.176, 23.551], [4.481, 3.92, 25.133], [2.81, 1.038, 21.942], [0.792, 0.682, 19.055], [4.008, 9.574, 21.651], [7.981, 7.699, 23.747], [10.056, 7.1, 13.614], [8.498, 9.709, 18.261], [7.98, 5.173, 23.553], [1.518, 1.328, 17.142], [1.406, 4.347, 21.623], [5.187, 6.442, 15.554], [4.483, 7.7, 23.745], [9.728, 1.334, 24.036], [10.278, 9.175, 20.664], [7.947, 7.901, 20.492], [4.413, 7.88, 20.706], [6.278, 6.536, 22.003], [7.98, 10.424, 23.553], [6.928, 0.45, 18.517], [6.23, 5.21, 25.51], [7.25, 0.125, 20.547], [7.695, 5.804, 19.16], [8.45, 1.944, 19.102], [0.979, 10.425, 23.549], [7.52, 2.485, 20.834], [9.734, 8.021, 25.559], [7.621, 7.768, 18.397], [4.484, 9.17, 25.134], [0.978, 2.449, 23.742], [0.938, 0.494, 21.098], [4.461, 5.572, 19.251], [6.339, 4.248, 20.894], [9.877, 6.54, 21.861], [6.232, 6.583, 24.037], [4.481, 2.45, 23.744], [9.73, 6.585, 24.035], [6.231, 10.46, 25.512], [2.732, 10.462, 25.502], [0.973, 5.249, 19.929], [2.729, 2.772, 25.557], [2.114, 9.146, 21.416], [4.564, 5.81, 21.217], [2.534, 6.395, 21.89], [9.731, 2.771, 25.56], [8.995, 3.931, 20.923], [6.407, 5.679, 14.176], [3.874, 8.729, 18.603], [3.163, 3.628, 14.906], [3.321, 9.874, 15.064], [8.034, 1.662, 15.408], [1.574, 8.274, 15.211], [10.129, 9.976, 14.141], [9.215, 3.854, 14.635], [10.24, 3.145, 19.084], [2.032, 3.135, 17.997], [6.067, 1.662, 22.019], [1.172, 6.226, 12.485], [2.546, 1.52, 15.406], [0.944, 2.596, 20.866], [1.681, 7.702, 19.012], [7.936, 3.976, 16.85], [6.218, 4.462, 18.206], [6.018, 9.062, 18.29], [2.536, 5.262, 18.213], [6.032, 3.928, 12.707], [1.464, 5.778, 16.391], [3.551, 7.42, 16.698], [0.097, 9.124, 17.967], [9.584, 0.916, 21.876], [2.756, 10.174, 17.344], [4.379, 2.211, 20.786], [8.702, 6.368, 15.234], [10.208, 2.583, 16.814], [10.33, 1.758, 13.431], [0.226, 10.46, 16.25]]}, "structure_after_r2SCAN": {"cell_angstrom": [10.5, 10.5, 31.0], "elements": "Si Si Si O O O O O Si O O O O O O O O O Si O Si O O O Si O O O O O Si O Si O O Si Si O Si Si Si O O O Si O O O Si O O Si O Si Si O O O O O O O O Si O O O Si Si O Si Si Hf O O Hf Hf O Hf O O O O O O Hf O Hf O Hf Hf O O Hf Hf O O O O Hf O O Hf O O O O Hf Hf Hf O Hf O O O O O Hf O O O O O Hf O Hf Hf O Hf O O O Hf O Hf O O O O O Hf O O O O Gd La La O O La O Gd O O La O O O O Gd O Gd La O O Gd O O Gd La O O O", "tags": "101000110010010110110100101010110101100011110110011011010001100101011000122122212221121222221212122211121121112211112121112121221111222221211121111111111111111111111111111111", "positions_angstrom": [[5.048, 9.505, 10.853], [5.356, 6.507, 6.056], [5.489, 1.659, 9.397], [4.18, 5.397, 5.895], [1.628, 4.806, 5.823], [1.114, 8.47, 7.99], [4.666, 2.565, 10.456], [5.759, 0.581, 13.951], [8.049, 5.33, 6.268], [6.78, 2.412, 8.72], [2.511, 6.626, 14.206], [6.089, 2.103, 6.204], [2.906, 4.525, 8.119], [3.301, 3.462, 12.402], [0.042, 10.028, 6.191], [7.43, 3.348, 11.3], [5.172, 1.128, 16.452], [6.75, 5.894, 5.462], [2.743, 5.639, 9.324], [4.779, 8.769, 14.662], [1.043, 8.726, 6.398], [5.801, 0.28, 10.182], [2.514, 9.02, 5.838], [9.442, 9.755, 8.524], [0.716, 1.951, 9.633], [4.476, 9.098, 7.742], [5.385, 8.166, 9.984], [7.927, 3.803, 6.776], [1.591, 9.92, 12.871], [8.487, 1.21, 6.973], [8.878, 3.71, 10.741], [1.978, 2.962, 9.955], [0.017, 8.71, 9.148], [0.763, 4.292, 13.862], [3.513, 2.834, 6.182], [3.297, 3.411, 10.799], [1.635, 7.22, 15.496], [0.571, 7.324, 5.737], [4.574, 1.642, 6.555], [4.758, 7.742, 8.576], [5.885, 1.711, 15.128], [9.792, 2.538, 10.101], [3.426, 9.748, 10.935], [7.464, 9.025, 14.309], [0.358, 5.767, 6.176], [9.691, 4.307, 12.027], [1.194, 0.74, 10.569], [5.62, 6.753, 7.638], [9.351, 6.058, 8.702], [1.414, 5.847, 10.163], [8.834, 4.938, 9.704], [4.083, 9.208, 6.161], [3.804, 4.942, 10.406], [9.945, 3.465, 13.45], [9.804, 0.37, 7.395], [9.596, 7.424, 9.504], [4.896, 7.964, 5.437], [0.142, 5.61, 7.797], [4.504, 1.344, 8.16], [5.712, 9.165, 12.263], [5.234, 3.044, 14.493], [0.369, 1.413, 8.1], [4.37, 0.25, 5.737], [8.316, 3.288, 15.876], [9.456, 5.36, 5.441], [0.854, 8.828, 10.563], [3.315, 7.041, 8.742], [1.834, 9.952, 11.287], [6.002, 9.46, 13.835], [8.207, 6.273, 7.588], [3.06, 4.377, 6.496], [7.349, 2.369, 7.184], [0.119, 7.826, 20.664], [8.776, 5.543, 25.225], [5.28, 8.35, 25.28], [7.559, 9.886, 21.265], [0.03, 9.501, 24.849], [8.778, 10.793, 25.226], [7.027, 4.25, 24.854], [5.156, 2.56, 18.892], [0.028, 8.031, 23.459], [0.026, 5.506, 23.267], [1.777, 5.543, 25.22], [3.384, 0.326, 19.698], [3.915, 5.132, 16.366], [1.778, 1.667, 23.75], [5.976, 6.972, 16.67], [7.03, 9.5, 24.854], [5.275, 3.1, 25.281], [5.277, 1.664, 23.756], [0.028, 4.251, 24.849], [7.026, 2.779, 23.467], [2.389, 4.492, 20.762], [1.779, 6.917, 23.751], [7.094, 6.072, 20.896], [3.536, 10.756, 23.268], [8.621, 7.74, 17.051], [1.779, 8.353, 25.276], [3.533, 5.507, 23.269], [3.528, 4.251, 24.851], [1.896, 1.384, 21.661], [-0.018, 1.016, 18.863], [3.072, 9.992, 21.389], [7.029, 8.03, 23.465], [9.596, 7.292, 13.436], [7.778, 10.011, 17.99], [7.027, 5.504, 23.27], [0.901, 1.643, 17.044], [0.512, 4.7, 21.349], [4.565, 6.784, 15.33], [3.531, 8.031, 23.462], [8.776, 1.665, 23.753], [9.38, 9.494, 20.439], [7.046, 8.244, 20.267], [3.53, 8.248, 20.628], [5.38, 6.814, 21.739], [7.027, 10.754, 23.271], [6.199, 0.707, 18.205], [5.277, 5.541, 25.228], [6.371, 0.462, 20.263], [7.022, 6.143, 18.924], [7.597, 2.23, 18.862], [0.026, 10.756, 23.267], [6.532, 2.768, 20.528], [8.781, 8.352, 25.277], [6.941, 8.084, 18.148], [3.532, 9.501, 24.851], [0.026, 2.78, 23.46], [0.021, 0.811, 20.861], [3.696, 6.231, 18.934], [5.371, 4.606, 20.443], [8.951, 6.862, 21.615], [5.279, 6.914, 23.754], [3.529, 2.781, 23.461], [8.777, 6.916, 23.752], [5.278, 10.791, 25.23], [1.779, 10.793, 25.219], [-0.043, 5.531, 19.691], [1.776, 3.103, 25.275], [1.198, 9.487, 21.178], [3.679, 6.18, 20.919], [1.604, 6.726, 21.632], [8.778, 3.102, 25.278], [7.978, 4.205, 20.723], [5.767, 5.987, 13.965], [3.166, 8.843, 18.461], [2.795, 3.812, 14.767], [2.768, 10.127, 15.084], [7.467, 1.935, 15.509], [0.815, 8.586, 15.246], [9.718, 10.091, 13.954], [8.686, 4.025, 14.426], [9.34, 3.493, 18.887], [1.593, 3.312, 18.021], [5.05, 2.003, 21.694], [0.711, 6.337, 12.348], [2.082, 1.796, 15.416], [0.044, 2.931, 20.689], [0.89, 7.925, 18.855], [7.453, 4.366, 16.698], [5.522, 4.816, 17.958], [5.305, 9.333, 18.082], [1.731, 5.54, 18.121], [5.767, 4.173, 12.524], [0.821, 6.042, 16.212], [2.919, 7.749, 16.434], [-0.512, 9.41, 17.63], [8.665, 1.236, 21.621], [1.935, 10.366, 17.277], [3.36, 2.546, 20.23], [8.142, 6.644, 15.074], [9.695, 2.96, 16.67], [9.878, 1.888, 13.327], [-0.383, 10.87, 15.993]]}, "run_times": ["melt and quench of 2 cells with the learned potential PET-MAD, 64 runs (174 atoms): 2,532 to 4,941 s each on 4 vCPUs (AMD EPYC, Intel Xeon).", "r²SCAN relaxation in VASP, 127 runs (174 atoms): 2,236 to 8,205 s each on 16 vCPUs (AMD EPYC, Intel Xeon).", "HSE06 single point in VASP, 4 runs (174 atoms): 1,864 to 2,504 s each on 16 vCPUs (AMD EPYC, Intel Xeon)."]}